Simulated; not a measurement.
{"formula": "Tl2Ca2USe6", "space_group": "C2/m", "property": "electric field gradients and quadrupole couplings", "method": {"name": "r²SCAN+rVV10", "program": "dft", "known_error": "In our tests on 74 crystals, 83 quadrupole couplings of various elements lay typically 10% from the measured ones, and within 25% four times in five, though small ones can be far off."}, "notes": ["The gradients are for atoms at rest. Vzz is the tensor's principal value of largest size. A coupling is the size of eQVzz/h, for the isotope's tabulated quadrupole moment Q (Stone, IAEA, INDC(NDS)-0833, 2021). A site's number counts its element's sites in the structure's order. The gradients are calculated with harder PAW data than usual, which can change the gradients at elements other than U by about a tenth.", "Spin–orbit coupling is left out, which can move the gradients at and beside Tl and U. In our tests it moved some heavy elements' by next to nothing, and Bi's in Bi₂Se₃ by over half.", "The remaining notes are on the crystal's structure and ground state.", "Without spin–orbit coupling, a narrow gap in r²SCAN+rVV10 of a compound of Sb, Te, Hg or Tl can be too wide as well as too narrow.", "With spin–orbit coupling a gap in r²SCAN+rVV10 is usually too narrow, so it needn't be nearer the real one than the gap without."], "caution": "Some of these results are doubtful; see the notes after them.", "values": {"sites": {"Tl": {"Vzz_1e21_V_per_m2": -4.93, "asymmetry": 0.19}, "Ca": {"Vzz_1e21_V_per_m2": 0.68, "asymmetry": 0.08, "isotope": "43Ca", "quadrupole_coupling_size_MHz": 0.672, "highest_NQR_line_MHz": 0.144}, "U": {"Vzz_1e21_V_per_m2": 2.93, "asymmetry": 0.48, "Vzz_axis": "at 47° to its shortest bond (to Se)"}, "Se1": {"Vzz_1e21_V_per_m2": -3.71, "asymmetry": 0.94}, "Se2": {"Vzz_1e21_V_per_m2": 4.8, "asymmetry": 0.94}}}, "structure": {"cell": {"a": 7.194, "b": 12.397, "c": 7.924, "beta": 108.33}, "sites": [["Tl", "4g", 0, 0.1719, 0], ["Ca", "4h", 0, 0.3329, 0.5], ["U", "2c", 0, 0, 0.5], ["Se", "4i", 0.2333, 0, 0.2902], ["Se", "8j", 0.2255, 0.1529, 0.7073]], "relaxed_in": "r²SCAN+rVV10", "starting_structure": "a calculated one from the Alexandria database"}, "ground_state": {"method": "r²SCAN+rVV10", "program": "dft", "energy_above_hull_meV_per_atom": 76, "magnetic_order": "none"}, "notes_on_the_results": {"notes": ["Where the asymmetry is near 1, Vzz's sign and axis say little."]}, "run_times": {"this_property": ["r²SCAN+rVV10 single point with electric field gradients (11 atoms, 135 k-points, 800 eV cutoff): 72 s on 16 vCPUs (Intel Xeon)."]}}